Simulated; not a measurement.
{"formula": "CoPdSn4", "space_group": "P4/mmm", "property": "electric field gradients and quadrupole couplings", "method": {"name": "r²SCAN", "program": "dft", "known_error": "In our tests on 74 crystals, none a known magnet or with a U, 83 quadrupole couplings lay typically 10% from the measured ones, but small ones can be far off, and in four salts with nearly degenerate d orbitals Fe's Mössbauer splittings were mostly 1.6 to 3 times too large."}, "notes": ["The gradients are for atoms at rest. Vzz is the tensor's principal value of largest size. A coupling is the size of eQVzz/h, for the isotope's tabulated quadrupole moment Q (Stone, IAEA, INDC(NDS)-0833, 2021).", "Spin–orbit coupling is left out, which can move the gradients at and beside Sn. In our tests it moved some heavy elements' by next to nothing, and Bi's in Bi₂Se₃ by over half.", "The gradients are those of the magnetic state, whose order, uneven filling of the orbitals or slight distortion can give a site a gradient or an asymmetry that the structure's symmetry forbids. Where it makes a site's atoms differ, the largest is given. An NQR line leaves out the hyperfine field of that order, which would split it.", "The remaining notes are on the crystal's structure and ground state.", "r²SCAN puts the magnetic metals Cr, Fe and Co too low in energy beside many of their compounds, so one that has been made can seem unstable, most of all where that element is among its competing phases. r²SCAN puts grey tin, the reference for Sn, about 0.1 eV per atom too far below white tin, the metal (against the real difference in Mehl et al., arXiv:2010.07168). So a metal's formation energy can be about 0.1 eV too high for each Sn atom, as our fit to measured intermetallics also finds, with a wide scatter. That changes its energy above the hull only where elemental Sn is a competing phase."], "caution": "Some of these results are doubtful; see the notes after them.", "structure": {"cell": {"a": 4.434, "c": 6.388}, "sites": [["Co", "1a", 0, 0, 0], ["Pd", "1d", 0.5, 0.5, 0.5], ["Sn", "4i", 0, 0.5, 0.2378]], "relaxed_in": "r²SCAN", "starting_structure": "a calculated one from the Alexandria database"}, "values": {"sites": {"Co": {"Vzz_1e21_V_per_m2": -0.65, "asymmetry": 0.0, "Vzz_axis": "along c", "isotope": "59Co", "quadrupole_coupling_size_MHz": 6.63, "highest_NQR_line_MHz": 1.42}, "Pd": {"Vzz_1e21_V_per_m2": null}, "Sn": {"Vzz_1e21_V_per_m2": -6.24, "asymmetry": 0.96}}}, "ground_state": {"method": "r²SCAN", "program": "dft", "energy_above_hull_meV_per_atom": 29, "magnetic_order": "antiferromagnetic", "kind_of_order_is_decided_in_this_method": false}, "notes_on_the_results": {"notes": ["In 10²¹ V/m², Vzz comes out as −0.32 (asymmetry 0.00) at Pd. That isn't given as a value, since it changes much with the k-points.", "By Löwdin's projections, Co's d orbitals hold 8.09 electrons, and dxy + dx²−y² − (dxz + dyz)/2 − dz² is −0.03, with z along the axis of Vzz. These counts move charge from anions to cations, so they compare only between sites with like neighbours, and to about 0.03 electron. A positive imbalance makes Vzz more positive, but uneven p orbitals, which aren't counted, often outweigh it.", "At Sn, a coarser mesh of k-points may change the gradient by up to a quarter, or by 0.04 × 10²¹ V/m² where it is small.", "Where the asymmetry is near 1, Vzz's sign and axis say little.", "The remaining notes are on the crystal's structure and ground state.", "The magnetic order is undecided, since the lowest states are too close to rank with confidence. Only some starts reach its moments, and DFT often gives such a metal moments that the real one lacks, so this one's may not be real."]}, "run_times": {"this_property": ["r²SCAN single point with electric field gradients, 2 runs (12 atoms, spin-polarised): 22 s (392 k-points) and 37 s (800 k-points) on 16 vCPUs (AMD EPYC).", "r²SCAN single point (12 atoms, 400 k-points, spin-polarised): 32 s on 16 vCPUs (AMD EPYC).", "Together these used 24 vCPU-minutes."]}}